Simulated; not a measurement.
{"conductor": "RhAl (CsCl type)", "boundary": "Σ39 (752)[-111] symmetric tilt boundary", "disorientation_deg": 32.2, "series": ["The resistance of grain boundaries in RhAl (CsCl type): symmetric tilt about [-111]", "The resistance of the Σ39 (752)[-111] symmetric tilt boundary in cubic conductors"], "method": "Landauer transmission at zero bias between two semi-infinite perfect crystals, from plane-wave PAW DFT in our DFT code, in r²SCAN, PBEsol and LAK (the meta-GGA of Lebeda, Aschebrock and Kümmel), all on one structure. The junction's potential comes from a slab of 318 atoms, with about 15 Å or more of each crystal, k-points that span 57 Å or more, Fermi–Dirac occupations at 300 K and no search for lower electronic states. Each crystal's potential comes from a bulk run of its own. The plane waves fade out smoothly around 450 eV in r²SCAN, 360 eV in PBEsol and 570 eV in LAK. The conductance per area, G, is averaged over the electrons' energies at 300 K, with the atoms at rest, and is summed over 617 inequivalent k-points in r²SCAN, which the program refined. With G₁ and G₂ the perfect crystals' ballistic conductances, the specific resistance is 1/G − (1/G₁ + 1/G₂)/2, a formula that takes the arriving electrons' directions to be randomised. 1 fΩ m² is 10⁻¹⁵ Ω m². In r²SCAN, PBEsol and LAK we left out the program's second self-consistent run, at 300 K and on refined k-points.", "structure_found_by": "The clean boundary is flat, ordered and at 0 K. 2,707 trials on interatomic potentials, ranked by the learned potential PET-MAD, proposed its forms, at the crystal's own composition. r²SCAN relaxed the best in a periodic bicrystal, whose boundaries are about 12 Å apart, and this is the lowest that ended soundly, or the simplest that ties with it. It was then set between two perfect crystals at r²SCAN's lattice, which were held at the offset of that bicrystal's grains, and r²SCAN relaxed the 24 Å between them again, in a slab with about 7 Å or more of each.", "tests": "On 15 ordered grain boundaries in 11 conductors, 25 Å of each crystal in the slab changed the resistance by at most 0.5%. Relaxing a region about 10 Å thicker around each of those boundaries changed its resistance by at most 2%. As a second code, SIESTA with TBtrans repeated 200 of our smaller ordered boundaries in PBEsol, on the same structures and by the same formula. Of those, 95 had a guest, and 183 were drawn at random. It gave no result on 2 more. Our DFT code's whole resistance differed from SIESTA's by a median 1.3%, and by at most 20%.", "lab_check": "We found no usable measurement of the resistance of a boundary or fault in such a compound. On elemental metals' clean boundaries this method missed its lab check, as in earlier studies, since real polycrystals resisted up to several times as much.", "results": {"r²SCAN": {"specific_resistance_fOhm_m2": 4.84, "conductance_per_fOhm_m2": 0.1387, "perfect_crystal's_ballistic_conductance_per_fOhm_m2": 0.423, "percent_of_channels_reflected": 67.2, "program's_estimate_of_the_k_sum's_error_in_the_conductance_percent": 0.8}, "PBEsol": {"specific_resistance_fOhm_m2": 4.62, "conductance_per_fOhm_m2": 0.1441, "perfect_crystal's_ballistic_conductance_per_fOhm_m2": 0.432, "percent_of_channels_reflected": 66.6, "program's_estimate_of_the_k_sum's_error_in_the_conductance_percent": 0.8}, "LAK": {"specific_resistance_fOhm_m2": 5.26, "conductance_per_fOhm_m2": 0.1298, "perfect_crystal's_ballistic_conductance_per_fOhm_m2": 0.408, "percent_of_channels_reflected": 68.2, "program's_estimate_of_the_k_sum's_error_in_the_conductance_percent": 0.8}}, "range_across_methods_as_percent_of_their_mean": 12.9, "resistivity_that_one_such_boundary_across_a_line_every_10_nm_would_add_uOhm_cm": {"r²SCAN": 48.4, "PBEsol": 46.2, "LAK": 52.6}, "copper_calculated_likewise": {"boundary": "Σ5 (210)[001] symmetric tilt boundary", "specific_resistance_fOhm_m2": {"r²SCAN": 0.142, "PBEsol": 0.14, "LAK": 0.146}, "this_boundary's_over_that": {"r²SCAN": 34, "PBEsol": 33, "LAK": 36}}, "the_boundary": {"about": "In r²SCAN, for the clean boundary in the periodic bicrystal. A bond joins unlike atoms within 3.22 Å. An atom is disturbed if its neighbours lie, as a root mean square, over a tenth of the shortest bond from their places in either grain.", "lattice_constants_A": [2.979, 2.979, 2.979], "energy_J_m2": 1.576, "excess_volume_A3_per_A2": 0.37, "repeat's_area_A2": 78.4, "the_boundary's_plane_is": "no mirror or glide plane", "disturbed_atoms_per_nm2": 38.3, "net_bonds_missing_per_nm2": 15.3, "shortest_distances_A": {"bicrystal": {"Al–Al": 2.67, "Al–Rh": 2.37, "Rh–Rh": 2.74}, "bulk": {"Al–Al": 2.98, "Al–Rh": 2.58, "Rh–Rh": 2.98}}}, "its_electrons": {"method": "r²SCAN", "percent_reflected_at_0.15_eV_below_the_Fermi_level_at_it_and_0.15_eV_above": [65, 67, 68], "least_and_most_Bader_charge_e": {"between_the_crystals": {"Al": [1.81, 2.17], "Rh": [-2.65, -1.71]}, "in_the_lower_crystal": {"Al": 2.15, "Rh": -2.15}}}, "structure": {"repeat_in_the_plane_A": [[5.159, 0.0, 0.0], [0.0, 15.1876, 0.0]], "lower_crystal": {"fills_the_heights_below_A": -0.036, "vectors_A": [[-5.159, 0.0, 0.0], [0.0, -15.1876, 0.0], [-1.7197, -6.4255, 0.3373]], "atoms_A": [["Rh", 0.851, 9.01, 6.203], ["Al", 1.711, 9.594, 8.563]]}, "atoms_between_A": [["Al", 3.43, 3.173, 0.128], ["Rh", 0.851, 3.173, 0.136], ["Al", 1.704, 11.931, 0.457], ["Rh", 4.285, 11.932, 0.467], ["Al", 5.148, 5.508, 0.807], ["Rh", 2.568, 5.508, 0.816], ["Al", 3.425, 14.275, 1.136], ["Rh", 0.846, 14.273, 1.139], ["Al", 1.705, 7.84, 1.478], ["Rh", 4.286, 7.838, 1.483], ["Al", 5.149, 1.428, 1.817], ["Rh", 2.57, 1.427, 1.814], ["Al", 3.421, 10.174, 2.149], ["Rh", 0.844, 10.177, 2.148], ["Al", 1.71, 3.763, 2.502], ["Rh", 4.288, 3.765, 2.499], ["Al", 5.138, 12.519, 2.811], ["Rh", 2.56, 12.519, 2.809], ["Al", 3.428, 6.092, 3.19], ["Rh", 0.846, 6.093, 3.177], ["Al", 1.705, 14.869, 3.496], ["Rh", 4.284, 14.867, 3.488], ["Al", 5.139, 8.419, 3.843], ["Rh", 2.563, 8.418, 3.835], ["Al", 3.432, 2.023, 4.186], ["Rh", 0.856, 2.019, 4.168], ["Al", 1.695, 10.758, 4.504], ["Rh", 4.275, 10.764, 4.489], ["Al", 5.147, 4.351, 4.883], ["Rh", 2.56, 4.351, 4.871], ["Al", 3.408, 13.105, 5.151], ["Rh", 0.834, 13.106, 5.142], ["Al", 1.702, 6.674, 5.579], ["Rh", 4.286, 6.673, 5.553], ["Al", 5.145, 0.286, 5.858], ["Rh", 2.563, 0.278, 5.837], ["Rh", 0.831, 9.004, 6.169], ["Al", 3.405, 8.995, 6.19], ["Rh", 4.298, 2.608, 6.525], ["Al", 1.719, 2.615, 6.591], ["Rh", 2.55, 11.345, 6.828], ["Al", 5.127, 11.338, 6.858], ["Al", 3.413, 4.933, 7.269], ["Rh", 0.831, 4.928, 7.253], ["Al", 1.672, 13.705, 7.459], ["Rh", 4.261, 13.701, 7.45], ["Rh", 2.536, 7.273, 7.904], ["Al", 5.132, 7.252, 8.006], ["Rh", 0.831, 0.874, 8.199], ["Al", 3.413, 0.887, 8.253], ["Rh", 4.269, 9.561, 8.481], ["Al", 1.665, 9.548, 8.535], ["Rh", 2.545, 3.199, 8.922], ["Al", 5.123, 3.227, 9.039], ["Rh", 0.813, 11.971, 9.135], ["Al", 3.418, 11.97, 9.191], ["Rh", 4.25, 5.542, 9.595], ["Al", 1.669, 5.494, 9.645], ["Rh", 2.507, 14.245, 9.726], ["Al", 5.053, 14.232, 9.765], ["Rh", 0.841, 7.813, 10.383], ["Rh", 4.271, 1.451, 10.583], ["Al", 1.677, 1.582, 10.687], ["Al", 3.43, 7.86, 10.689], ["Rh", 2.516, 10.261, 10.699], ["Al", 5.14, 10.232, 10.707], ["Rh", 4.187, 12.404, 11.638], ["Al", 3.369, 14.703, 11.911], ["Rh", 0.814, 14.702, 11.917], ["Al", 1.611, 12.283, 11.966], ["Rh", 2.545, 5.746, 11.962], ["Al", 5.141, 5.723, 11.957], ["Al", 3.375, 3.289, 12.301], ["Rh", 0.782, 3.223, 12.624], ["Rh", 4.222, 9.522, 12.776], ["Al", 1.616, 9.506, 12.798], ["Al", 1.743, 1.078, 13.477], ["Rh", 4.293, 1.037, 13.512], ["Al", 3.388, 7.386, 13.654], ["Rh", 0.818, 7.364, 13.772], ["Al", 5.089, 13.675, 13.973], ["Rh", 2.538, 13.729, 14.024], ["Al", 1.66, 5.011, 14.233], ["Rh", 4.229, 5.017, 14.308], ["Al", 3.402, 11.315, 14.341], ["Rh", 0.83, 11.337, 14.597], ["Al", 0.003, 2.761, 15.018], ["Rh", 2.566, 2.744, 15.067], ["Al", 1.758, 9.079, 15.416], ["Rh", 4.343, 9.066, 15.472], ["Al", 3.413, 0.328, 15.707], ["Rh", 0.845, 0.327, 15.743], ["Al", 5.141, 6.745, 16.02], ["Rh", 2.57, 6.741, 16.059], ["Al", 1.676, 13.13, 16.302], ["Rh", 4.262, 13.162, 16.342], ["Al", 3.438, 4.448, 16.695], ["Rh", 0.847, 4.445, 16.717], ["Al", 0.01, 10.852, 16.991], ["Rh", 2.587, 10.852, 17.026], ["Al", 1.71, 2.09, 17.363], ["Rh", 4.29, 2.098, 17.394], ["Al", 3.448, 8.508, 17.722], ["Rh", 0.88, 8.501, 17.777], ["Al", 5.137, 14.919, 18.03], ["Rh", 2.567, 14.928, 18.059], ["Al", 1.723, 6.183, 18.397], ["Rh", 4.3, 6.173, 18.41], ["Al", 3.435, 12.596, 18.698], ["Rh", 0.855, 12.597, 18.709], ["Al", -0.002, 3.84, 19.058], ["Rh", 2.574, 3.841, 19.071], ["Al", 1.734, 10.27, 19.376], ["Rh", 4.308, 10.272, 19.402], ["Al", 3.434, 1.498, 19.724], ["Rh", 0.855, 1.501, 19.736], ["Al", 0.009, 7.932, 20.086], ["Rh", 2.596, 7.929, 20.097], ["Al", 1.717, 14.351, 20.399], ["Rh", 4.299, 14.349, 20.404], ["Al", 3.443, 5.592, 20.751], ["Rh", 0.862, 5.59, 20.756], ["Al", 0.004, 12.018, 21.071], ["Rh", 2.581, 12.02, 21.077], ["Al", 1.72, 3.252, 21.417], ["Rh", 4.3, 3.253, 21.421], ["Al", 3.449, 9.686, 21.754], ["Rh", 0.87, 9.687, 21.761], ["Al", 0.001, 0.916, 22.09], ["Rh", 2.581, 0.918, 22.089], ["Al", 1.727, 7.346, 22.436], ["Rh", 4.308, 7.346, 22.439], ["Al", 3.443, 13.771, 22.766], ["Rh", 0.862, 13.77, 22.763], ["Al", 0.004, 5.007, 23.11], ["Rh", 2.584, 5.006, 23.104], ["Al", 1.726, 11.437, 23.444], ["Rh", 4.304, 11.436, 23.435], ["Al", 3.444, 2.67, 23.783], ["Rh", 0.865, 2.671, 23.774], ["Al", 0.009, 9.101, 24.121], ["Rh", 2.589, 9.1, 24.114]], "upper_crystal": {"fills_the_heights_above_A": 24.283, "vectors_A": [[5.159, 0.0, 0.0], [0.0, 15.1876, 0.0], [1.7197, 6.4255, 0.3373]], "atoms_A": [["Rh", 4.308, 6.178, 18.381], ["Al", 3.448, 5.594, 20.742]]}}, "run_times": ["r²SCAN relaxation between two leads, in our DFT code (226 atoms): 256 s on 32 vCPUs (AMD EPYC).", "r²SCAN transmission in our DFT code (318 atoms): 598 s on one H100.", "PBEsol transmission in our DFT code (318 atoms): 498 s on one H100.", "LAK transmission in our DFT code (318 atoms): 738 s on one H100."]}